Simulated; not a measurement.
{"material": "amorphous SiO₂/largely crystalline HfO₂ with an oxide layer of 75% Be and 25% Y", "family": "dipole layers between amorphous silica and largely crystalline hafnia", "design": {"dopant": "Be", "codopant": "Y", "share": 25}, "added_cations_1e14_per_cm2": {"Be": 5.44, "Y": 1.81}, "method": "Learned potentials made this structure. NEP89 quenched the two films, and PET-MAD relaxed them, and then, with every mass set to 25 u, melted the middle of the stack at 5000 K, held it at 3200 K for 4.5 ps, cooled it to 1400 K in 9 ps and then to 100 K, and relaxed it. r²SCAN at 500 eV (PAW, Γ point, dipole correction) then relaxed it for up to 12 steps, towards 0.12 eV/Å. Atoms tagged 0 stayed where the potentials put them, and those tagged 2 moved as one body. The undoped stacks' and crystalline oxides' values were calculated beforehand in the DFT code, with the same PAW files. A threshold shift is the vacuum step of a blank, which is the same stack with a layer of HfO₂, less this stack's.", "check_against_measurements": "This method missed its check: for six elements, differences between mean shifts were 0.32 V off, where 0.25 was allowed and predicting no change gives 0.44. That supports a large change's direction, and not its size. The other quantities are unchecked. No measured shift was compared for Be. Measured with Y alone, in other stacks: −0.14 V for 0.1 nm of its oxide, and −0.22 V for 0.7 nm (Zheng et al., IEEE Transactions on Electron Devices, 2022).", "limits": "There is no silicon channel, gate metal or fixed charge, and the layer was put at the interface by hand. The potentials have no explicit long-range electrostatics. PET-MAD's energies favour large dipoles more than r²SCAN's do, so it probably exaggerates differences between layers. The slab's free faces can set its gap. The melt's height is fixed by an assumed volume for each oxide, which the added thickness mostly repeats.", "note": "This is one small glass. Its step scatters from glass to glass by 0.6 to 1.2 V, depending on the layer, so only the mean of many is a prediction. A state's shares are as the DFT code divides it among the atoms, and another division would give other shares.", "zero_of_the_shifts": "The blank only adds HfO₂ to HfO₂, which should shift nothing, yet its vacuum step lies 0.26 ± 0.05 V from that of the stack with no layer, for an unknown cause. So the zero of these shifts is unsure by about that much, and those from the blank were mostly more negative than the measured ones. This layer's mean shift is negative from the blank and positive from the stack with no layer, so the calculation doesn't show which way it moves a threshold.", "threshold_shift_of_all_cells_V": {"mean": -0.084, "standard_error": 0.073, "cells": 128, "mean_from_the_stack_with_no_layer": 0.18}, "r2SCAN": {"vacuum_step_hafnia_less_silica_eV": -1.404, "slab_gap_eV": 4.293, "highest_filled_state_shares": {"O": 0.94, "Si": 0.02, "Hf": 0.0, "Be": 0.03, "Y": 0.0}, "lowest_empty_state_shares": {"O": 0.44, "Si": 0.0, "Hf": 0.54, "Be": 0.0, "Y": 0.01}, "threshold_shift_V": -0.454, "largest_force_left_eV_per_angstrom": 0.11, "dopants": {"Be": {"effective_coordination_number": 2.9, "oxygen_bond_angstrom": 1.55, "share_of_its_oxygens_on_Si": 0.31, "share_of_its_oxygens_on_Hf": 0.69}, "Y": {"effective_coordination_number": 5.32, "oxygen_bond_angstrom": 2.273, "share_of_its_oxygens_on_Si": 0.18, "share_of_its_oxygens_on_Hf": 0.73}}, "Si_O_Si_bridges": 44, "oxygens_on_one_Si": 8, "O_O_bonds": 0}, "structure_from_the_learned_potentials": {"cell_angstrom": [10.5, 10.5, 28.0], "elements": "O O Si O Si O O O O O Si Si O O O O O O O Si O O Si O O O O O Si O O O O Si O Si O Si O O Si O O O Si O O O Si O Si Si Si Si Si O O O O O O O O O Si Si Si Si O Si O Si Hf O O O Hf Hf O O O O O O Hf Hf O O O O O O O O O O O O O O O Hf Hf O O Hf Hf O O Hf Hf O O O Hf O O Hf Hf Hf O Hf O O O O O Hf O O Hf Hf O Hf O O O O Hf Hf O O Hf Hf O O Be O O Be Y O Be Be O O O Be O Be Y", "tags": "00010011011110000011101100110101000001010110010010111111110011111000000011221221212122212111122122222211211112222122112211212112221121111212111211111111111111111", "positions_angstrom": [[3.497, 2.172, 6.263], [4.709, 10.22, 8.59], [0.591, 2.062, 8.624], [7.383, 2.548, 9.449], [2.102, 1.363, 6.273], [1.678, 7.81, 5.165], [10.061, 5.822, 13.144], [3.847, 4.466, 12.775], [9.574, 1.588, 8.281], [8.904, 0.664, 10.534], [6.582, 3.945, 9.819], [0.045, 5.264, 11.702], [5.11, 3.501, 10.566], [1.025, 2.388, 5.607], [9.637, 4.157, 6.356], [4.038, 8.484, 5.817], [7.383, 0.137, 8.232], [5.687, 0.768, 6.423], [4.821, 8.487, 10.589], [3.213, 5.762, 11.98], [10.048, 6.08, 10.388], [10.448, 8.305, 8.898], [4.46, 0.98, 9.527], [7.261, 4.858, 10.942], [1.365, 6.654, 7.545], [8.922, 6.267, 7.976], [8.229, 7.901, 10.083], [2.347, 7.888, 9.818], [2.509, 8.99, 5.923], [9.411, 9.273, 12.186], [2.26, 10.498, 5.398], [2.944, 0.719, 9.952], [4.19, 7.248, 8.193], [8.236, 1.189, 9.1], [9.948, 6.637, 5.63], [6.011, 10.142, 7.564], [7.526, 5.428, 5.936], [3.906, 7.444, 9.775], [5.747, 3.474, 6.337], [4.703, 9.326, 13.078], [4.978, 2.168, 6.877], [1.685, 5.447, 11.703], [7.661, 7.147, 12.518], [4.911, 2.234, 8.52], [9.001, 5.64, 6.484], [5.098, 7.425, 15.058], [5.216, 6.1, 6.297], [1.629, 1.094, 7.821], [1.98, 1.383, 11.032], [0.963, 3.523, 7.984], [4.017, 8.139, 13.98], [9.405, 7.086, 9.299], [5.358, 9.629, 11.602], [4.435, 3.113, 11.99], [8.131, 8.447, 11.603], [4.005, 6.043, 10.59], [3.5, 6.997, 12.965], [0.961, 2.26, 10.157], [6.573, 4.87, 8.39], [2.074, 9.091, 7.475], [9.69, 1.419, 13.095], [5.223, 0.626, 10.94], [0.982, 0.301, 11.706], [9.006, 10.45, 16.412], [9.825, 0.333, 11.858], [6.244, 4.941, 6.783], [4.938, 7.596, 6.825], [1.471, 7.997, 8.471], [6.199, 8.6, 7.097], [1.042, 6.544, 5.946], [1.518, 5.007, 5.662], [0.704, 3.779, 6.382], [8.45, 6.76, 17.778], [4.443, 8.253, 18.471], [6.28, 6.64, 21.02], [9.78, 4.117, 20.83], [9.753, 3.632, 18.686], [8.03, 5.525, 21.312], [8.026, 9.404, 22.766], [4.586, 5.501, 19.146], [6.28, 4.116, 20.828], [10.272, 8.501, 15.173], [2.78, 6.639, 21.022], [1.061, 4.738, 19.094], [4.529, 5.526, 21.312], [1.028, 0.277, 21.298], [8.033, 6.965, 22.832], [7.901, 0.008, 19.16], [9.779, 1.396, 21.012], [1.384, 5.726, 15.083], [8.369, 6.434, 15.72], [6.665, 5.189, 13.703], [7.878, 2.883, 18.653], [4.527, 9.405, 22.77], [4.53, 6.964, 22.835], [1.034, 10.476, 19.174], [6.277, 9.368, 20.816], [4.528, 4.151, 22.781], [9.78, 6.642, 21.01], [4.528, 1.709, 22.827], [9.78, 9.371, 20.814], [6.28, 8.114, 22.403], [1.35, 7.633, 15.731], [4.678, 2.927, 18.636], [2.78, 9.366, 20.816], [6.433, 3.141, 14.571], [2.711, 9.44, 18.571], [2.953, 0.119, 17.018], [10.153, 1.959, 17.693], [1.028, 5.525, 21.311], [9.78, 8.113, 22.397], [1.03, 4.151, 22.783], [1.029, 1.708, 22.829], [2.558, 2.872, 17.154], [2.78, 8.114, 22.403], [2.779, 1.392, 21.011], [7.518, 9.062, 14.981], [4.892, 6.615, 17.401], [9.78, 2.858, 22.41], [6.279, 2.858, 22.408], [4.785, 2.821, 15.671], [9.694, 10.318, 18.335], [8.028, 4.151, 22.784], [9.55, 4.966, 17.211], [2.778, 4.115, 20.827], [5.978, 0.151, 16.888], [6.74, 7.811, 17.674], [4.528, 0.276, 21.296], [1.025, 6.964, 22.832], [6.279, 1.392, 21.014], [7.052, 7.142, 14.472], [6.136, 9.55, 18.607], [8.029, 1.709, 22.831], [2.928, 4.237, 18.581], [9.526, 8.321, 18.081], [8.005, 5.474, 19.256], [1.832, 7.975, 17.595], [1.028, 9.404, 22.769], [4.312, 1.479, 17.238], [8.029, 0.279, 21.297], [4.518, 0.23, 19.122], [3.349, 5.416, 16.886], [6.372, 4.049, 18.759], [2.779, 2.858, 22.406], [7.305, 1.388, 14.961], [0.547, 3.424, 14.28], [7.078, 0.022, 15.683], [2.781, 8.632, 14.834], [5.553, 2.506, 12.942], [10.337, 2.878, 12.942], [9.467, 1.895, 15.463], [8.319, 3.697, 15.22], [9.01, 9.221, 15.462], [8.726, 4.932, 15.919], [3.005, 2.251, 11.967], [6.933, 9.493, 11.774], [10.148, 3.716, 11.731], [0.358, 5.036, 14.171], [6.344, 5.237, 17.112], [7.247, 5.523, 12.277], [2.717, 3.953, 15.292]]}, "structure_after_r2SCAN": {"cell_angstrom": [10.5, 10.5, 28.0], "elements": "O O Si O Si O O O O O Si Si O O O O O O O Si O O Si O O O O O Si O O O O Si O Si O Si O O Si O O O Si O O O Si O Si Si Si Si Si O O O O O O O O O Si Si Si Si O Si O Si Hf O O O Hf Hf O O O O O O Hf Hf O O O O O O O O O O O O O O O Hf Hf O O Hf Hf O O Hf Hf O O O Hf O O Hf Hf Hf O Hf O O O O O Hf O O Hf Hf O Hf O O O O Hf Hf O O Hf Hf O O Be O O Be Y O Be Be O O O Be O Be Y", "tags": "00010011011110000011101100110101000001010110010010111111110011111000000011221221212122212111122122222211211112222122112211212112221121111212111211111111111111111", "positions_angstrom": [[3.497, 2.172, 6.263], [4.709, 10.22, 8.59], [0.591, 2.062, 8.624], [7.381, 2.549, 9.465], [2.102, 1.363, 6.273], [1.678, 7.81, 5.165], [9.902, 5.827, 13.018], [3.764, 4.501, 12.731], [9.574, 1.588, 8.281], [8.909, 0.641, 10.509], [6.583, 3.958, 9.82], [-0.038, 5.254, 11.618], [5.081, 3.554, 10.527], [1.025, 2.388, 5.607], [9.637, 4.157, 6.356], [4.038, 8.484, 5.817], [7.383, 0.137, 8.232], [5.687, 0.768, 6.423], [4.847, 8.495, 10.562], [3.127, 5.79, 11.929], [10.026, 6.089, 10.316], [10.448, 8.305, 8.898], [4.441, 0.985, 9.51], [7.241, 4.887, 10.943], [1.365, 6.654, 7.545], [8.922, 6.267, 7.976], [8.198, 7.939, 10.038], [2.348, 7.925, 9.818], [2.509, 8.99, 5.923], [9.404, 9.266, 12.15], [2.26, 10.498, 5.398], [2.936, 0.675, 9.955], [4.19, 7.248, 8.193], [8.236, 1.189, 9.1], [9.948, 6.637, 5.63], [6.011, 10.142, 7.564], [7.526, 5.428, 5.936], [3.901, 7.466, 9.765], [5.747, 3.474, 6.337], [4.627, 9.372, 13.005], [4.978, 2.168, 6.877], [1.606, 5.441, 11.67], [7.578, 7.226, 12.464], [4.911, 2.234, 8.52], [9.001, 5.64, 6.484], [4.876, 7.585, 15.018], [5.216, 6.1, 6.297], [1.629, 1.094, 7.821], [1.983, 1.366, 11.028], [0.963, 3.523, 7.984], [3.828, 8.242, 13.884], [9.38, 7.117, 9.271], [5.342, 9.67, 11.555], [4.406, 3.167, 11.948], [8.103, 8.494, 11.553], [3.964, 6.062, 10.571], [3.382, 7.037, 12.91], [0.975, 2.248, 10.152], [6.573, 4.87, 8.39], [2.074, 9.091, 7.475], [9.635, 1.437, 13.039], [5.216, 0.675, 10.92], [0.979, 0.304, 11.723], [8.919, 10.596, 16.283], [9.817, 0.328, 11.84], [6.244, 4.941, 6.783], [4.938, 7.596, 6.825], [1.471, 7.997, 8.471], [6.199, 8.6, 7.097], [1.042, 6.544, 5.946], [1.518, 5.007, 5.662], [0.704, 3.779, 6.382], [8.255, 6.99, 17.618], [4.231, 8.504, 18.295], [6.052, 6.925, 20.837], [9.552, 4.402, 20.648], [9.556, 3.854, 18.535], [7.802, 5.81, 21.13], [7.798, 9.689, 22.583], [4.371, 5.763, 18.971], [6.052, 4.401, 20.646], [10.042, 8.573, 15.06], [2.552, 6.924, 20.839], [0.851, 4.971, 18.91], [4.301, 5.811, 21.129], [0.8, 0.562, 21.115], [7.805, 7.25, 22.65], [7.676, 0.259, 18.983], [9.551, 1.682, 20.829], [1.141, 5.823, 14.996], [8.163, 6.627, 15.57], [6.479, 5.349, 13.628], [7.663, 3.158, 18.476], [4.299, 9.69, 22.587], [4.302, 7.249, 22.653], [0.835, 10.722, 19.004], [6.049, 9.653, 20.634], [4.3, 4.436, 22.599], [9.552, 6.927, 20.828], [4.3, 1.994, 22.644], [9.552, 9.656, 20.632], [6.052, 8.4, 22.22], [1.143, 7.748, 15.586], [4.462, 3.18, 18.481], [2.552, 9.651, 20.633], [6.319, 3.34, 14.522], [2.494, 9.675, 18.385], [2.733, 0.35, 16.832], [9.956, 2.183, 17.57], [0.8, 5.81, 21.128], [9.552, 8.398, 22.215], [0.802, 4.436, 22.6], [0.801, 1.994, 22.646], [2.362, 3.091, 16.997], [2.552, 8.399, 22.22], [2.551, 1.677, 20.828], [7.321, 9.251, 14.87], [4.684, 6.86, 17.223], [9.552, 3.143, 22.228], [6.051, 3.143, 22.226], [4.627, 3.011, 15.548], [9.487, 10.503, 18.222], [7.8, 4.436, 22.602], [9.361, 5.208, 17.086], [2.55, 4.4, 20.644], [5.76, 0.351, 16.717], [6.538, 8.037, 17.525], [4.3, 0.561, 21.114], [0.797, 7.249, 22.65], [6.051, 1.677, 20.832], [6.833, 7.312, 14.366], [5.922, 9.777, 18.439], [7.801, 1.994, 22.648], [2.723, 4.489, 18.395], [9.34, 8.512, 17.996], [7.736, 5.754, 19.085], [1.626, 8.193, 17.427], [0.8, 9.689, 22.586], [4.101, 1.699, 17.105], [7.801, 0.564, 21.114], [4.3, 0.484, 18.94], [3.154, 5.64, 16.699], [6.15, 4.308, 18.584], [2.551, 3.143, 22.224], [7.197, 1.59, 14.91], [0.45, 3.488, 14.155], [6.856, 0.209, 15.532], [2.542, 8.769, 14.636], [5.543, 2.601, 12.895], [10.257, 2.892, 12.835], [9.358, 2.053, 15.365], [8.246, 3.896, 15.074], [8.826, 9.389, 15.324], [8.569, 5.147, 15.785], [3.012, 2.256, 11.936], [6.917, 9.557, 11.743], [10.066, 3.708, 11.61], [0.169, 5.075, 14.082], [6.113, 5.45, 16.903], [7.186, 5.62, 12.245], [2.568, 4.117, 15.125]]}, "run_times": ["melt and quench of 2 cells with the learned potential PET-MAD, 64 runs (161 atoms): 2,073 to 7,025 s each on 4 vCPUs (AMD EPYC, Intel Xeon).", "r²SCAN relaxation, 128 runs (161 atoms): 112 to 794 s each on 16 vCPUs (AMD EPYC, Intel Xeon).", "HSE06 single point, 4 runs (161 atoms): 350 to 705 s each on 16 vCPUs (AMD EPYC, Intel Xeon)."]}